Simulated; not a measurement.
{"formula": "MgAg6Au", "space_group": "P4/mmm", "property": "optical response and colour of a metal", "method": {"name": "r²SCAN", "program": "dft", "known_error": "In our tests on 21 metals, its reflectance near 633 nm missed the measured one by 4 percentage points in the median, but by 19 to 28 in copper, TiN and AuAl₂, and in an earlier test by 38 in VN."}, "notes": ["The spectrum is that of independent particles, without local fields or spin–orbit coupling. The free electrons' damping isn't calculated, but taken as 0.1 eV. The transitions between bands are smeared by 0.1 eV, and their lifetimes, which would smooth peaks and dips, are left out.", "A reflectance is a flat surface's at normal incidence, and the colour is that of its mirror reflection in daylight. They and ε are means over polarisations. The film is free-standing and has that mean ε, and the sunlight is AM1.5G. The sphere is far smaller than the wavelength, and a value for a range is a mean over photon energy.", "r²SCAN puts the filled d bands of Ag too high, so any transitions from them begin too low, in a true metal by some tenths of an eV.", "The lowest plasmon is taken as the first energy at which ε₁ rises through zero with an ε₂ under 2, or under 5 if that zero is sharp."], "values": {"unscreened_plasma_energy_of_free_electrons_eV": 7.56, "least_unscreened_plasma_energy_over_polarisations_eV": 7.16, "polarisation_of_plasmon_and_onset": "none, as they are those of the mean ε", "lowest_plasmon_eV": null, "interband_onset_eV": null, "reflectance_percent": {"450 nm": 67, "550 nm": 90, "633 nm": 93, "650 nm": 93}, "permittivity_at_633_nm": {"ε1": -17, "ε2": 3.0}, "interband_ε2": {"0.5 eV": 106, "0.75 eV": 34, "1 eV": 14, "1.25 eV": 7.1, "1.5 eV": 4.2, "2 eV": 2.1, "3 eV": 3.4, "5 eV": 3.9}, "plasmonic_quality_−ε1/ε2_at_633_nm": 5.9, "colour_CIELAB": {"L*": 96, "a*": -4, "b*": 16, "C*": 17}, "sunlight_absorbed_by_an_opaque_piece_percent": 13, "daylight_through_a_10_nm_film_percent": 54, "width_of_hyperbolic_range_eV": 0.0, "absorption_of_a_small_sphere_in_water_um2_per_um3": {"400 to 700 nm": 39, "700 to 1350 nm": 0.81}, "mean_interband_ε2_from_800_to_2500_nm": 26}, "structure": {"cell": {"a": 5.862, "c": 4.046}, "sites": [["Mg", "1a", 0, 0, 0], ["Ag", "2f", 0, 0.5, 0], ["Ag", "4k", 0.2487, 0.2487, 0.5], ["Au", "1c", 0.5, 0.5, 0]], "relaxed_in": "r²SCAN", "starting_structure": "a calculated one from the Alexandria database"}, "ground_state": {"method": "r²SCAN", "program": "dft", "energy_above_hull_meV_per_atom": 64, "magnetic_order": "none"}, "notes_on_the_results": {"notes": ["The free electrons' plasma energy is 7.56 eV (7.8 across c and 7.2 along c). The mean ε₁ first rises through zero at 7.05 eV, but with an ε₂ of 2.1 that is too damped to count as a plasmon. With such a loss a zero counts only if its width is under a fifth of its energy, and this one's width is 3.80 eV. The mean ε has no plasmon up to 23 eV.", "Up to 8 eV, the mean ε₂ of the transitions between bands has a local peak of 4.9 at 3.6 eV. It is already over 1 at 0.3 eV, the lowest energy that is looked at, so no onset is given.", "At 633 nm, depending on the polarisation, it reflects 93% across c and 91% along c, a contrast of 2 points.", "Between 0.5 and 5 eV, a small sphere of it in water absorbs with its most prominent peak at 2.80 eV, where its cross-section for each volume is 100 μm² per μm³ and ε is −4.2 + 2.8i for the polarisation that absorbs most. The sphere's plasmon needs ε₁ near −3.5 and a small ε₂.", "From 6.93 eV to 7.10 eV, ε₁ is negative for one polarisation and positive for another. But to count as hyperbolic it has to be larger in size than ε₂ in both, and no such range is 0.05 eV wide. Within that stretch it comes nearest at 7.02 eV, where ε is −0.09 + 2.1i across c and 0.09 + 2.0i along c."]}, "run_times": {"this_property": ["r²SCAN single point with independent-particle optics (8 atoms, 432 k-points, 117 bands, k·p interpolation between the k-points): 86 s on 4 vCPUs (AMD EPYC)."]}}